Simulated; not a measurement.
{"formula": "C14H16N2O6Zn", "space_group": "P-1", "property": "band gap", "method": {"name": "HSE06, without phonons or spin–orbit coupling, but for the values that name the coupling", "program": "dft", "known_error": "In our tests on crystals of molecules or rare-gas atoms, HSE06's gap was 2 to 4.6 eV narrower than our G₀W₀'s and 3.8 narrower than one measured band gap, though 0.3 above one edge of absorption."}, "notes": ["Coordinates of k are in the reciprocal axes of the conventional cell."], "values": {"band_gap_eV": 4.34, "gap_type": "indirect", "valence_top_at": "zone-boundary point k = (0.5, 0, 0)", "conduction_bottom_at": "zone-boundary point k = (0.5, −0.5, 0)", "least_direct_gap_eV": 4.39, "least_direct_gap_at": "zone-boundary point k = (0.5, −0.5, 0)", "band_gap_with_spin_orbit_eV": 4.34}, "structure": {"cell": {"a": 5.032, "b": 6.417, "c": 12.581, "alpha": 107.16, "beta": 93.74, "gamma": 110.59}, "sites": [["N", "2i", 0.0734, 0.9623, 0.8345], ["H", "2i", 0.0167, 0.7572, 0.3416], ["H", "2i", 0.2199, 0.9901, 0.5421], ["H", "2i", 0.2014, 0.488, 0.548], ["H", "2i", 0.2526, 0.713, 0.8115], ["H", "2i", 0.3731, 0.4426, 0.1018], ["H", "2i", 0.4448, 0.6956, 0.9736], ["H", "2i", 0.5065, 0.2695, 0.4593], ["H", "2i", 0.5135, 0.624, 0.655], ["Zn", "1a", 0, 0, 0], ["C", "2i", -0.0045, 0.1056, 0.7925], ["C", "2i", 0.046, 0.1208, 0.6874], ["C", "2i", 0.1588, 0.7567, 0.1368], ["C", "2i", 0.1738, 0.9795, 0.624], ["C", "2i", 0.1918, 0.8238, 0.7729], ["C", "2i", 0.2444, 0.8231, 0.6653], ["C", "2i", 0.3714, 0.6588, 0.5991], ["O", "2i", 0.1841, 0.777, 0.0401], ["O", "2i", 0.2552, 0.6398, 0.1794], ["O", "2i", 0.3985, 0.2916, 0.0698]], "relaxed_in": "r²SCAN+rVV10", "starting_structure": "a measured one from the Crystallography Open Database"}, "ground_state": {"method": "r²SCAN+rVV10", "program": "dft", "energy_above_hull_meV_per_atom": 138, "band_gap_eV": 3.0, "magnetic_order": "none"}, "notes_on_the_results": {"notes": ["Spin–orbit coupling doesn't change the gap in r²SCAN on this structure, and so is taken not to change HSE06's."]}, "run_times": {"this_property": ["HSE06 single point with band energies (39 atoms, 18 k-points, bands at 6 k-points): 25 s on 16 vCPUs (AMD EPYC).", "r²SCAN single point, 2 runs (39 atoms): 4 s (30 k-points) and 15 s (140 k-points) on 16 vCPUs (AMD EPYC).", "r²SCAN single point with band energies, 2 runs (39 atoms, 30 k-points): 4 s (bands at 29 k-points) and 14 s (bands at 108 k-points) on 16 vCPUs (AMD EPYC).", "r²SCAN+SOC single point with band energies (39 atoms, 30 k-points, with a search for the band edges over many further k-points): 18 s on 16 vCPUs (AMD EPYC).", "Together these used 21 vCPU-minutes.", "Of these, the runs added for a study of the band edges with spin–orbit coupling (methods run: r²SCAN, r²SCAN+SOC) used 15 vCPU-minutes.", "A calculation may also rest on runs that weren't added for it."]}}